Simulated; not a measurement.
{"formula": "Bi2CuVO7", "space_group": "P-1", "property": "refractive index and optical absorption", "method": {"name": "r²SCAN by independent particles, moved to HSE06's gap, without excitons, local fields, phonons or spin–orbit coupling", "program": "dft", "known_error": "In our tests on 54 crystals with direct gaps over 1.2 eV, it missed the refractive index measured below the gap by 3% on average, while Abbe numbers were about a quarter too high, and absorption near the edge was often only half the measured."}, "notes": ["The onsets share the error of HSE06's gap. In our tests on nine compounds of Cu with an early transition metal, HSE06 was usually too wide, by 0.3 eV on average, and in two such oxides of Ag it was within 0.25.", "Coordinates of k are in the reciprocal axes of the conventional cell.", "The remaining notes are on the crystal's structure and ground state.", "r²SCAN binds monovalent Cu in oxides too weakly against divalent Cu and the metal, by about 0.1 eV for each Cu atom in our test against measurement. So it makes Cu₂O unstable against CuO and Cu, though the real one is stable.", "r²SCAN puts Cu's and Ag's filled d levels too high, so such a compound's gap is typically 0.8 to 1.5 eV too narrow, and can close."], "caution": "Some of these results are doubtful; see the notes after them.", "values": {"refractive_index_at_long_wavelengths": 2.83, "electronic_permittivity": 8.01, "refractive_index_at_589_nm": 2.21, "refractive_index_at_589_nm_by_polarisation": {"at 8° from b": 1.97, "at 38° from c": 2.21, "at 23° from a": 2.5}, "birefringence_at_long_wavelengths": 0.959, "birefringence_at_589_nm": 0.527, "abbe_number": null, "onset_of_direct_absorption_at_1_per_μm_eV": 1.08, "onset_above_band_gap_eV": 0.32, "onset_of_direct_absorption_at_10_per_μm_eV": 1.18, "direct_absorption_at_589_nm_per_μm": 9.9, "efficiency_of_an_ideal_solar_cell_0.5_μm_thick_by_direct_absorption_percent": 19.5}, "structure": {"cell": {"a": 5.992, "b": 7.162, "c": 7.711, "alpha": 90.22, "beta": 107.29, "gamma": 107.52}, "sites": [["Bi", "2i", 0.4613, 0.1155, 0.7729], ["Bi", "2i", 0.4738, 0.3715, 0.2069], ["Cu", "1a", 0, 0, 0], ["Cu", "1c", 0, 0.5, 0], ["V", "2i", 0.1124, 0.7692, 0.4233], ["O", "2i", 0.0569, 0.2648, 0.064], ["O", "2i", 0.2083, 0.3084, 0.6813], ["O", "2i", 0.2091, 0.7884, 0.66], ["O", "2i", 0.2395, 0.9955, 0.3687], ["O", "2i", 0.2513, 0.6243, 0.3517], ["O", "2i", 0.3263, 0.0697, 0.022], ["O", "2i", 0.3364, 0.5957, 0.0167]], "relaxed_in": "r²SCAN", "starting_structure": "a calculated one from the Alexandria database"}, "ground_state": {"method": "r²SCAN", "program": "dft", "energy_above_hull_meV_per_atom": 53, "magnetic_order": "none"}, "notes_on_the_results": {"notes": ["Every transition is moved up by 0.65 eV, which makes the least direct gap 1.08 eV, as in HSE06. The band gap in HSE06 is 0.76 eV, and without phonons nothing is absorbed between the two.", "The transition across r²SCAN's least direct gap, at a point near k = (−0.07, 0.12, 0.42), is weak: its Kane energy 2|p|²/m is 0.04 eV, as a mean over polarisations. No transition at that point up to 3.0 eV higher has a mean Kane energy of 1 eV. But absorption is strong just above that gap, so the transition across the least direct gap doesn't describe the edge.", "The polarisations' onsets lie close together: their spread, from where one reaches 1 per μm to where all do, is 0.05 eV.", "Up to 8 eV, the mean ε₂, smoothed by 0.1 eV, has 5 peaks, of which the lowest in energy and the most prominent are 5.5 at 1.3 eV, 4.7 at 4.5 eV, 5.5 at 5.6 eV and 8.3 at 7.7 eV.", "Light of 589 nm lies above the direct gap, so the index there is the real part of a complex one, which we haven't tested and which can change fast with the wavelength. The mean index rises by 0.3619 from 656 to 486 nm, for an Abbe number of 3.3, which doesn't count, since the crystal absorbs at or near those wavelengths.", "Sunlight (AM1.5G) offers 56.8 mA/cm² above the band gap of 0.76 eV, of which a film 500 nm thick on a mirror, with no reflection at its front, absorbs 44.5 by direct transitions. With only the radiative loss of a perfect absorber with that gap, a film's efficiency would be 19.5%. That is as uncertain as the absorption near the edge.", "The shift exceeds the gap that it corrects, so the strength of the absorption near the edge is uncertain. If p, d or f levels of Bi form a band edge, spin–orbit coupling mixes them, which can brighten a weak or forbidden transition, though not one that parity forbids.", "Spin–orbit coupling, which is left out, narrows the least direct gap by 0.06 eV, and may move the onsets by as much."]}, "run_times": {"this_property": ["HSE06 single point with band energies (22 atoms, 60 k-points, bands at 9 k-points): 48 s on 32 vCPUs (Intel Xeon).", "HSE06 single point (22 atoms, 60 k-points): 40 s on 32 vCPUs (Intel Xeon).", "r²SCAN single point with independent-particle optics (22 atoms, 120 k-points, 60-point k-mesh for the optics, 179 bands, k·p interpolation between the k-points): 46 s on 16 vCPUs (AMD EPYC).", "r²SCAN single point with independent-particle optics (22 atoms, 120 k-points, 1 k-point for the optics, 36 empty bands): 28 s on 16 vCPUs (AMD EPYC).", "Together these used 67 vCPU-minutes."]}}